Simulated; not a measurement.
{"material": "amorphous In₄₀Ga₂₆Sn₂₃Zn₁₁ oxide", "family": "amorphous oxide semiconductors", "design": {"base": "In", "second": "Zn", "second_percent": 11, "third": "Sn", "third_percent": 23, "fourth": "Ga", "fourth_percent": 26}, "nominal_atomic_percent": {"Ga": 10.16, "In": 15.62, "O": 60.94, "Sn": 8.98, "Zn": 4.3}, "method": "One cell of this glass, which learned potentials quenched from the melt and DFT then relaxed. One cell's values scatter about the glass's. Springs kept the hot anions from pairing. So fast a quench leaves more disorder than a real glass has, and the composition may really crystallise or unmix. VASP then calculated the cells in r²SCAN+rVV10 at one k-point, without spin. A cell counts as relaxed if no force is over 0.15 eV/Å. A learned potential proposes how the ions follow a strain or a field, and directions in which it slides are pinned. That can leave one cell's modulus a fifth too high. The moduli are Voigt's averages, an upper bound. Neighbours are counted within 1.32 times the cation's usual distance to its three nearest anions, and their means are over the cations. The mean bond length averages each kind of bond's median. The formation energy is from the elements' crystals and molecules, whose runs had their own cutoff and k-meshes, with no correction. The electrons' responses are plain r²SCAN's. The spectrum is of independent electrons on a finer mesh, with the empty bands raised by HSE06's shift. Tauc's line is fitted where α is 30,000 to 200,000 per cm, and no gap is given where it ends well below the cells' lowest transitions. The index is at 633 nm, from ε∞ in a finite field, with that spectrum's dispersion.", "check_against_measurements": {"summary": "Against measurements on dense films and bulk glasses of oxides and oxynitrides, this method's mean error, and its root-mean-square error in a change, were: density 1% low and 5% (45 cases); Young's modulus 18% low and 21% (29 cases); index 1% high and 3% (34 cases); dielectric constant κ 3% low and 37% (76 cases); Tauc gap 13% low and 23% (31 cases, and 1 with no value). Over amorphous materials of all sorts, they were 1% high and 2% for 50 bond lengths, and 1% high and 13% for 53 coordination numbers. No formation energy or thermal conductivity was compared.", "properties": {"density": {"bar": "met", "least_change_taken_as_resolved": "12%"}, "Young's modulus": {"bar": "missed, with an error in a change of 21% (23% among films), against a bar of 11% and 64% for predicting no change", "least_change_taken_as_resolved": "26%"}, "refractive index": {"bar": "missed, with an error in a change of 4.1% among films, against a bar of 3.5% and 19% for predicting no change", "least_change_taken_as_resolved": "7%"}, "dielectric constant κ": {"bar": "missed, with an error in a change of 37% (45% among films), against a bar of 15% and 90% for predicting no change", "least_change_taken_as_resolved": "57%"}, "mean bond length": {"bar": "missed, with an error in a change of 2.7% among films, against a bar of 2% and 22% for predicting no change", "least_change_taken_as_resolved": "4%"}, "mean coordination number": {"bar": "missed, with an error in a change of 13% (15% among films), against a bar of 10% and 69% for predicting no change", "least_change_taken_as_resolved": "17%"}}}, "atoms_in_the_cell": {"Ga": 10, "In": 16, "O": 61, "Sn": 9, "Zn": 4}, "density_g_per_cm3": 6.5, "youngs_modulus_gpa": 110.213, "mean_coordination": 5.538, "mean_bond_length_angstrom": 2.079, "formation_energy_ev_per_atom": -1.828, "bulk_modulus_gpa": 129.948, "shear_modulus_gpa": 40.56, "failures": [], "structure_from_the_learned_potential": {"cubic_cell_side_angstrom": 10.756, "positions_angstrom": {"Ga": [[0.994, 2.426, 7.24], [0.733, 8.005, 4.876], [1.941, 3.777, 4.122], [6.596, 2.592, 5.568], [5.245, 0.005, 5.658], [0.578, 9.261, 2.055], [4.806, 6.726, 0.375], [9.428, 0.993, 2.148], [10.006, 2.171, 4.851], [7.655, 0.137, 7.836]], "In": [[10.356, 4.163, 1.774], [7.932, 9.426, 0.406], [10.492, 0.416, 9.89], [4.037, 7.588, 7.993], [1.557, 5.51, 6.939], [8.072, 2.501, 0.155], [3.559, 10.017, 10.213], [6.268, 7.755, 2.805], [9.852, 4.638, 9.239], [9.322, 5.131, 5.474], [8.906, 9.87, 5.169], [1.133, 7.612, 9.701], [1.069, 9.889, 7.355], [9.166, 7.892, 7.988], [4.047, 2.321, 7.687], [4.384, 5.181, 5.233]], "O": [[0.082, 3.626, 3.991], [4.38, 3.908, 9.33], [2.017, 9.529, 5.552], [7.682, 9.189, 7.116], [9.624, 2.405, 9.467], [6.514, 2.816, 9.678], [2.622, 2.17, 3.38], [8.306, 6.707, 6.388], [0.888, 1.537, 5.59], [8.48, 5.467, 3.577], [10.654, 6.419, 8.419], [2.496, 6.134, 8.78], [4.163, 0.683, 1.205], [5.954, 3.926, 4.383], [6.284, 1.056, 6.933], [3.15, 6.768, 6.207], [8.459, 3.095, 5.502], [2.646, 3.965, 5.821], [9.081, 0.785, 6.775], [5.387, 6.955, 4.583], [10.579, 3.874, 7.072], [8.731, 4.657, 0.309], [8.207, 0.113, 9.573], [4.984, 9.017, 6.397], [1.717, 0.085, 0.073], [3.688, 1.033, 6.111], [0.982, 0.932, 8.263], [8.129, 7.711, 1.723], [6.071, 5.921, 10.041], [0.109, 2.051, 1.451], [0.654, 4.621, 10.614], [8.582, 2.994, 2.305], [3.219, 5.732, 0.546], [9.976, 10.198, 1.108], [9.508, 0.682, 3.927], [10.304, 8.608, 3.516], [4.265, 7.563, 1.953], [0.363, 6.241, 5.401], [5.648, 6.339, 7.325], [10.61, 9.197, 9.01], [7.738, 0.745, 1.389], [8.262, 7.808, 9.838], [8.102, 4.384, 8.037], [5.49, 3.616, 6.845], [4.335, 1.014, 9.303], [10.361, 8.809, 6.244], [3.047, 5.077, 3.439], [6.157, 9.555, 1.669], [1.533, 10.647, 2.838], [5.877, 2.632, 1.739], [6.383, 1.073, 4.4], [2.921, 2.916, 0.524], [4.309, 10.355, 3.974], [2.166, 7.903, 3.682], [6.218, 5.769, 1.827], [4.634, 8.243, 9.959], [0.443, 5.946, 2.353], [2.211, 3.335, 8.248], [2.504, 8.947, 8.59], [7.238, 8.867, 4.469], [1.469, 8.059, 0.943]], "Sn": [[2.079, 1.388, 1.541], [2.466, 0.486, 4.567], [2.501, 4.436, 9.961], [2.42, 6.585, 2.222], [5.773, 0.555, 2.526], [6.187, 4.672, 8.523], [4.826, 2.369, 10.747], [7.023, 4.247, 2.748], [6.605, 7.719, 6.055]], "Zn": [[3.691, 8.262, 4.865], [8.874, 2.607, 7.55], [9.534, 6.932, 2.761], [7.736, 6.358, 0.271]]}}, "structure_relaxed_by_dft": {"cubic_cell_side_angstrom": 10.733, "positions_angstrom": {"Ga": [[0.914, 2.401, 7.286], [0.78, 7.947, 4.905], [1.909, 3.736, 4.158], [6.563, 2.592, 5.524], [5.281, 10.723, 5.637], [0.581, 9.254, 2.068], [4.801, 6.714, 0.39], [9.381, 1.035, 2.173], [9.934, 2.061, 4.997], [7.739, 0.165, 7.759]], "In": [[10.301, 4.14, 1.836], [7.93, 9.409, 0.379], [10.49, 0.429, 9.917], [4.027, 7.582, 7.971], [1.57, 5.456, 6.966], [8.019, 2.478, 0.128], [3.574, 10.005, 10.184], [6.24, 7.745, 2.78], [9.821, 4.644, 9.269], [9.329, 5.084, 5.409], [8.94, 9.705, 5.046], [1.134, 7.626, 9.682], [1.075, 9.908, 7.346], [9.168, 7.862, 7.941], [3.937, 2.393, 7.621], [4.374, 5.164, 5.203]], "O": [[0.046, 3.543, 4.06], [4.334, 3.914, 9.287], [2.048, 9.496, 5.565], [7.744, 9.204, 7.011], [9.618, 2.428, 9.466], [6.492, 2.797, 9.584], [2.65, 2.161, 3.39], [8.316, 6.709, 6.284], [0.932, 1.488, 5.629], [8.49, 5.409, 3.503], [10.638, 6.396, 8.416], [2.504, 6.15, 8.801], [4.173, 0.699, 1.188], [5.92, 3.918, 4.322], [6.355, 1.061, 6.86], [3.129, 6.746, 6.195], [8.392, 3.107, 5.495], [2.691, 3.909, 5.844], [9.198, 0.888, 6.745], [5.37, 6.934, 4.565], [10.513, 3.858, 7.045], [8.673, 4.641, 0.358], [8.21, 0.146, 9.53], [5.009, 8.994, 6.413], [1.726, 0.036, 0.132], [3.728, 1.026, 6.095], [1.052, 0.94, 8.335], [8.129, 7.709, 1.695], [6.047, 5.881, 10.025], [0.125, 2.051, 1.454], [0.63, 4.643, 10.655], [8.559, 2.934, 2.308], [3.23, 5.696, 0.588], [9.94, 10.191, 1.129], [9.466, 0.64, 3.941], [10.278, 8.577, 3.549], [4.226, 7.576, 1.958], [0.392, 6.185, 5.409], [5.649, 6.339, 7.308], [10.576, 9.196, 9.0], [7.689, 0.725, 1.378], [8.179, 7.81, 9.748], [8.082, 4.447, 8.051], [5.464, 3.624, 6.805], [4.271, 1.044, 9.235], [10.38, 8.771, 6.253], [3.005, 5.055, 3.463], [6.121, 9.508, 1.599], [1.521, 10.638, 2.869], [5.886, 2.676, 1.652], [6.362, 1.081, 4.329], [2.901, 2.905, 0.517], [4.309, 10.285, 3.966], [2.158, 7.912, 3.658], [6.18, 5.788, 1.821], [4.643, 8.23, 9.933], [0.445, 5.901, 2.415], [2.109, 3.421, 8.25], [2.503, 8.947, 8.574], [7.169, 8.863, 4.414], [1.41, 8.004, 0.963]], "Sn": [[2.083, 1.387, 1.561], [2.489, 0.473, 4.577], [2.467, 4.451, 9.981], [2.407, 6.561, 2.234], [5.774, 0.524, 2.484], [6.152, 4.67, 8.483], [4.801, 2.379, 10.675], [6.997, 4.232, 2.689], [6.594, 7.695, 6.027]], "Zn": [[3.703, 8.26, 4.833], [8.786, 2.672, 7.568], [9.52, 6.919, 2.726], [7.72, 6.359, 0.243]]}}, "run_times": ["melt and quench on the learned potential PET-MAD-S 1.6 (with VASP's single points, to correct its pressure), 6 runs (100 to 102 atoms): 2,448 to 4,182 s each on 16 vCPUs (AMD EPYC, Intel Xeon).", "r²SCAN+rVV10 relaxation in VASP, 6 runs (100 to 102 atoms): 1,636 to 5,868 s each on 16 vCPUs (AMD EPYC, Intel Xeon).", "r²SCAN response to a field in VASP, 4 runs (100 to 102 atoms): 2,335 to 3,859 s each on 16 vCPUs (AMD EPYC, Intel Xeon).", "r²SCAN+rVV10 force constants in VASP, 4 runs (100 to 102 atoms): 1,506 to 5,243 s each on 16 vCPUs (AMD EPYC).", "r²SCAN+rVV10 elastic constants in VASP, 5 runs (100 to 102 atoms): 2,362 to 11,549 s each on 16 vCPUs (AMD EPYC, Intel Xeon).", "HSE06 levels in VASP, 4 runs (100 to 102 atoms): 291 to 453 s each on 16 vCPUs (AMD EPYC).", "r²SCAN optical spectrum in VASP, 4 runs (100 to 102 atoms): 1,719 to 3,328 s each on 16 vCPUs (AMD EPYC, Intel Xeon)."]}